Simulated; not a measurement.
{"formula": "CuScS2", "space_group": "C2/m", "property": "dielectric response", "method": {"name": "r²SCAN perturbation theory, at 0 K", "program": "dft", "known_error": "In our tests against measurements, in r²SCAN, electronic permittivities over 5, in transition metals' compounds, were typically 16% too high (12 crystals), and static ones under 20 in those compounds were 13% off (10, mostly measured at room temperature)."}, "notes": ["In our tests on crystals that have gaps under 1.5 eV and no Pb or Bi, the electronic permittivity was up to 40% off.", "Our six compounds of Cu had electronic permittivities 15 to 38% too high.", "The indices and the reflectance, at normal incidence, hold well below the gap and above the vibrations, and the polarisability is by Clausius and Mossotti's relation. A single permittivity is a mean over directions, and the single index and the reflectance follow from the mean electronic permittivity. The principal indices are listed lowest first, and the birefringence is their spread.", "Tensors have x along a and y in the plane of a and b, and a Born tensor is that of the atom at its site's listed position, with a row for each direction of the field. An element's sites are numbered in the structure's order.", "The listed frequencies are harmonic, at Γ and transverse, with each degenerate set given once. Stability away from Γ wasn't calculated.", "The remaining notes are on the crystal's structure and ground state.", "r²SCAN puts Cu's and Ag's filled d levels too high, so such a compound's gap is typically 0.6 to 1.1 eV too narrow, and can close."], "caution": "Some of these results are doubtful; see the notes after them.", "structure": {"cell": {"a": 13.703, "b": 3.73, "c": 6.441, "beta": 118.02}, "sites": [["Cu", "4i", 0.0573, 0, 0.3806], ["Sc", "4i", 0.2522, 0, 0.2557], ["S", "4i", 0.1316, 0, 0.7979], ["S", "4i", 0.3713, 0, 0.7061]], "relaxed_in": "r²SCAN", "starting_structure": "a guess, made by putting other elements into another crystal's structure, and relaxing or resizing it with learned potentials"}, "values": {"static_permittivity": 17.0, "electronic_permittivity": 9.05, "ionic_permittivity": 7.98, "refractive_index": 3.01, "principal_refractive_indices": [2.93, 3.041, 3.051], "birefringence": 0.121, "reflectance_below_the_gap": 0.251, "electronic_polarisability_Å3_per_formula_unit": 12.6, "static_permittivity_tensor": [[13.7, 0, -3.4], [0, 19.9, 0], [-3.4, 0, 17.5]], "electronic_permittivity_tensor": [[9.3, 0, 0.06], [0, 9.25, 0], [0.06, 0, 8.59]], "born_charges_e": [{"site": "Cu", "mean": 0.56, "tensor": [[0.52, 0, 0.06], [0, 0.54, 0], [0.05, 0, 0.61]]}, {"site": "Sc", "mean": 3.96, "tensor": [[3.36, 0, -0.62], [0, 4.48, 0], [-0.7, 0, 4.04]]}, {"site": "S1", "mean": -2.34, "tensor": [[-1.93, 0, 0.27], [0, -2.27, 0], [0.08, 0, -2.82]]}, {"site": "S2", "mean": -2.18, "tensor": [[-1.95, 0, 0.3], [0, -2.76, 0], [0.57, 0, -1.83]]}], "infrared_active_frequencies_cm-1": [113, 117, 171, 228, 234, 272, 291, 322, 336], "permittivity_that_each_adds": [0.19, 0.41, 0.02, 2.4, 3.42, 0.01, 0.73, 0.04, 0.76], "other_optical_frequencies_cm-1": [88, 97, 108, 137, 154, 195, 228, 259, 285, 295, 304, 355], "highest_polar_longitudinal_frequency_cm-1": 376}, "ground_state": {"method": "r²SCAN", "program": "dft", "energy_above_hull_meV_per_atom": 0, "magnetic_order": "none"}, "notes_on_the_results": {"notes": ["The k-mesh may be coarse for the vibrations. It wasn't refined further, since a small error in their forces would change the static permittivity by under 4%.", "The least direct gap is only 1.21 eV in r²SCAN, whose gaps are usually too narrow, so the electronic permittivity and the figures that grow with it may be too large. In our tests r²SCAN's ε∞ was 7% above measurement in GaAs, but 29% in Cu₂O, whose band edge has d states.", "Of the 7.98 that the ions add to the mean permittivity, 3.42 comes from the vibration at 234 cm⁻¹ (kinetic energy 53% S and 45% Sc), 2.40 from that at 228 cm⁻¹ (59% S and 41% Sc) and 0.76 from that at 336 cm⁻¹ (51% S and 48% Sc). The lowest vibration that adds 0.1 or more is at 113 cm⁻¹ (60% Cu, 27% Sc and 13% S), and adds 0.19. The polar vibrations' mean frequency, weighted by what each adds and taken over inverse squares, is 217 cm⁻¹.", "The lowest optical vibration's kinetic energy is 85% Cu and 12% S, and the highest one's 91% S.", "The structure's symmetry forbids piezoelectricity."]}, "run_times": {"this_property": ["r²SCAN DFPT Γ-point phonons, permittivity and Born charges with their ground state (8 atoms, 160 k-points, further k-points of its own for the field's response): 49 s on 16 vCPUs (AMD EPYC)."]}}